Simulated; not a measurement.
{"formula": "RhPt2Sn4", "space_group": "C2/m", "property": "relaxed structure and formation energy", "method": {"name": "r²SCAN", "program": "our DFT code", "known_error": "On alloys and other crystals with few anions or none in our tests, it missed measured formation enthalpies by 0.05 eV per atom and volumes by 1.5% on average. Its competing phases and elements may have used any of our builds. Put on one zero, their energies agreed within 0.13 meV per atom in nine of ten, but about one magnetic run in fifty ended in another state."}, "notes": ["A learned potential took the relaxation's first steps, and DFT finished it. No distortion of lower symmetry was looked for, except any that an order of spins or orbitals brings, so the crystal may be unstable against one.", "The values with spin–orbit coupling rest on a further run, with no atom moved. All the others leave it out. In our tests on six compounds, our DFT code and VASP differed by 0.01 eV per atom on average in the coupling's effect on the formation energy.", "The hull is built from a list of measured and predicted phases of these elements, in the same method. Most of those were relaxed by a learned potential and then loosely by DFT, which in a few left the potential's cell as it was.", "In our tests the cohesive energies of 22 transition metals missed by 0.4 eV per atom on average, and a compound carries its elements' errors in proportion.", "The states at the Fermi level are averaged over about 0.1 eV.", "A label such as Sn1 counts that element's sites, in the structure's order.", "The formation energy is relative to fcc Rh, fcc Pt and grey Sn.", "r²SCAN puts grey tin, the reference for Sn, about 0.1 eV per atom too far below white tin, the metal (against the real difference in Mehl et al., arXiv:2010.07168). So a metal's formation energy can be about 0.1 eV too high for each Sn atom, as our fit to measured intermetallics also finds, with a wide scatter. That changes its energy above the hull only where elemental Sn is a competing phase."], "caution": "Some of these results are doubtful; see the notes after them.", "structure": {"cell": {"a": 13.137, "b": 3.806, "c": 6.661, "beta": 117.72}, "sites": [["Rh", "2a", 0, 0, 0], ["Pt", "4i", 0.2517, 0, 0.282], ["Sn", "4i", 0.1003, 0, 0.4563], ["Sn", "4i", 0.3675, 0, 0.0376]], "relaxed_in": "r²SCAN", "before_relaxation": {"source": "a calculated one from the Alexandria database", "space_group": "C2/m", "cell": {"a": 13.256, "b": 3.807, "c": 6.756, "beta": 117.93}, "sites": [["Rh", "2a", 0, 0, 0], ["Pt", "4i", 0.2516, 0, 0.2828], ["Sn", "4i", 0.0993, 0, 0.4544], ["Sn", "4i", 0.3676, 0, 0.0411]]}}, "values": {"formation_energy_eV_per_atom": -0.47, "energy_above_hull_meV_per_atom": 52, "cohesive_energy_eV_per_atom": 4.73, "band_gap_eV": 0.0, "states_at_fermi_level_per_eV_per_atom": 0.32, "unenhanced_sommerfeld_coefficient_mJ_per_K2_per_mol_of_atoms": 0.76, "density_g_per_cm3": 10.9, "volume_Å3_per_atom": 21.06, "magnetic_order": "none", "formation_energy_with_spin_orbit_eV_per_atom": -0.447, "band_gap_with_spin_orbit_eV": 0.0, "states_at_fermi_level_with_spin_orbit_per_eV_per_atom": 0.32, "dimensions_of_bonding": 3, "is_polar": false, "nearest_neighbours_Å": {"Rh–Sn": 2.67, "Pt–Sn": 2.7}, "neighbours": {"Rh": "6 Sn (4 at 2.67 and 2 at 2.69 Å) and 2 Pt at 2.95 Å", "Pt": "6 Sn (3 at 2.70, 1 at 2.73 and 2 at 2.74 Å) and 1 Rh at 2.95 Å", "Sn1": "1 Rh at 2.69 Å, 3 Pt (2 at 2.70 and 1 at 2.73 Å) and 1 Sn at 2.95 Å", "Sn2": "2 Rh at 2.67 Å and 3 Pt (1 at 2.70 and 2 at 2.74 Å)"}, "shortest_distances_of_other_pairs_Å": {"Pt–Pt": 3.49, "Rh–Rh": 3.81}, "lowest_mixture_of_other_formulas": [{"formula": "RhPtSn4", "space_group": "P4/mmm", "share_of_atoms": 0.429, "formation_energy_eV_per_atom": -0.435, "structure_is_from": "Alexandria"}, {"formula": "PtSn", "space_group": "P6_3/mmc", "share_of_atoms": 0.286, "formation_energy_eV_per_atom": -0.607, "structure_is_from": "the Materials Project"}, {"formula": "RhPtSn2", "space_group": "P-3m1", "share_of_atoms": 0.286, "formation_energy_eV_per_atom": -0.565, "structure_is_by_analogy": true}], "energy_above_that_mixture_meV_per_atom": 52}, "notes_on_the_results": {"notes": ["Another structure of this formula, one from Alexandria in space group R-3m, lies 18 meV per atom below the crystal. That structure has a formation energy of −0.488 eV per atom and 20.9 Å³ per atom, and is listed with 7 atoms in its primitive cell. On its own mesh of k-points, that structure's gap is zero in r²SCAN.", "No lower state came from starting with parallel or opposed spins."]}, "run_times": {"relaxation_and_ground_state": ["The learned potential PET-MAD, first guess at the structure, which DFT may not use (7 atoms): 15 s on 4 vCPUs (Intel Xeon).", "Our DFT code, r²SCAN single point, 9 runs (7 atoms): from 10 s (240 k-points, light settings) to 23 s (243 k-points, spin-polarised, light settings) on 4 vCPUs (Intel Xeon), summing to 2.3 min.", "Our DFT code, r²SCAN single point, 5 runs: from 5 s (7 atoms, 648 k-points) to 22 s (14 atoms, 120 k-points, spin-polarised, light settings) on 16 vCPUs, summing to 76 s.", "Our DFT code, r²SCAN relaxation (7 atoms, 288 k-points, 7 steps): 22 s on 16 vCPUs (Intel Xeon).", "Our DFT code, r²SCAN single point with band energies (7 atoms, 300 k-points, bands at 414 k-points): 13 s on 16 vCPUs (Intel Xeon).", "Our DFT code, r²SCAN single point with density of states (7 atoms, 135 k-points, 1,080-point k-mesh for the density of states): 10 s on 16 vCPUs (Intel Xeon).", "Our DFT code, r²SCAN+SOC single point with density of states (7 atoms, 135 k-points, 1,080-point k-mesh for the density of states): 42 s on 16 vCPUs (Intel Xeon).", "Together these used 54 vCPU-minutes."]}}